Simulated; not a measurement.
{"formula": "C2H2N6", "space_group": "P2_1/c", "property": "orbital make-up of the electronic states", "method": {"name": "r²SCAN+rVV10, with Löwdin's projections of the states", "program": "our DFT code", "known_error": "In our tests on 61 crystals, our DFT code and VASP agreed within 0.05 eV on a centre and 1 point on a share nine times in ten, but another choice of orbitals often changes a share by 10 to 60% of itself, and typically moves a centre by 0.1 eV, or by 0.3 for an early metal's d and 0.7 for a metal's p."}, "notes": ["Our DFT code projects the states on free atoms' orbitals, made orthogonal by Löwdin's method, and our own script averages over energy, so counts and shares are approximate.", "A shell's centre is the mean energy of the middle 80% of its filled states, over all its element's atoms, and its marks are the means around their 10% and 90% points. Its count includes its share of the bonds, so a formally empty shell has one too.", "Energies are from the valence-band top, and states are counted down to −12 eV. A shell may have gaps between its marks, so its centre is a mean and needn't be a level. Weight in a distant band can pull a mark far out, and the centre too.", "The shares of the highest filled and the lowest empty state are means over any states that are degenerate with them. Those within 0.3 eV can differ, since a flatter band nearby can outweigh that state.", "The rest of the states lies in shells that aren't named, such as most elements' outer s, or in no orbital, as between the atoms.", "The remaining notes are on the crystal's structure and ground state.", "In a crystal of molecules, the gap in r²SCAN+rVV10 was typically 35 to 45% narrower than by G₀W₀ in our tests."], "caution": "Some of these results are doubtful; see the notes after them.", "values": {"filled_shells": {"C 2p": {"electrons_per_atom": 2.5, "centre_eV": -5.54, "lower_mark_eV": -11.3, "upper_mark_eV": -0.6}, "H 1s": {"electrons_per_atom": 0.5, "centre_eV": -8.63, "lower_mark_eV": -10.9, "upper_mark_eV": -5.0}, "N 2p": {"electrons_per_atom": 3.4, "centre_eV": -4.64, "lower_mark_eV": -10.4, "upper_mark_eV": -0.8}}, "shares_within_0.3_eV_of_the_valence_band_top_percent": {"N 2p": 54, "C 2p": 45, "the rest": 1}, "shares_within_0.3_eV_of_the_conduction_band_bottom_percent": {"N 2p": 96, "C 2p": 1, "the rest": 3}, "shares_of_the_highest_filled_state_percent": {"N 2p": 52, "C 2p": 47}, "shares_of_the_lowest_empty_state_percent": {"N 2p": 96, "C 2p": 1, "the rest": 3}}, "structure": {"cell": {"a": 3.461, "b": 11.867, "c": 5.154, "beta": 117.92}, "sites": [["C", "4e", 0.013, 0.0101, 0.136], ["H", "4e", 0.0143, 0.1779, 0.3114], ["N", "4e", 0.0169, 0.6675, 0.5927], ["N", "4e", 0.0306, 0.5879, 0.7749], ["N", "4e", 0.0099, 0.1232, 0.1553]], "relaxed_in": "r²SCAN+rVV10", "starting_structure": "a measured one from the Crystallography Open Database"}, "ground_state": {"method": "r²SCAN+rVV10", "program": "our DFT code", "energy_above_hull_meV_per_atom": 412, "magnetic_order": "none"}, "notes_on_the_results": {"notes": ["What a shell has below the lowest energy that is counted, as in the 2s bands of N, O and F, is left out, so its count can be short. That limit may run through a band here, so the marks and centres of C 2p, H 1s and N 2p may depend on it.", "The remaining notes are on the crystal's structure and ground state.", "Its volume ends 6% smaller than in the measured structure from which it began. The calculation leaves out thermal and zero-point expansion."]}, "run_times": {"this_property": ["Our DFT code, r²SCAN+rVV10 single point with density of states (20 atoms, 144 k-points, 1,020-point k-mesh for the density of states): 21 s on 16 vCPUs (AMD EPYC)."]}}